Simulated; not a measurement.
{"formula": "Ni2CuIn", "space_group": "I4/mmm", "property": "relaxed structure and formation energy", "method": {"name": "r²SCAN", "program": "dft", "known_error": "On alloys and other crystals with few anions or none in our tests, it missed measured formation enthalpies by 0.05 eV per atom and volumes by 1.5% on average. Its competing phases and elements may have used any of our builds. Put on one zero, their energies agreed within 0.13 meV per atom in nine of ten, but about one magnetic run in fifty ended in another state."}, "notes": ["A learned potential took the relaxation's first steps, and DFT finished it. No distortion of lower symmetry was looked for, except any that an order of spins or orbitals brings, so the crystal may be unstable against one.", "The hull is built from a list of measured and predicted phases of these elements, in the same method. Most of those were relaxed by a learned potential and then loosely by DFT, which in a few left the potential's cell as it was.", "In our tests the cohesive energies of 22 transition metals missed by 0.4 eV per atom on average, and a compound carries its elements' errors in proportion.", "The states at the Fermi level are averaged over about 0.1 eV.", "The formation energy is relative to ferromagnetic fcc Ni, fcc Cu and tetragonal In."], "values": {"formation_energy_eV_per_atom": -0.065, "energy_above_hull_meV_per_atom": 46, "cohesive_energy_eV_per_atom": 3.97, "band_gap_eV": 0.0, "states_at_fermi_level_per_eV_per_atom": 0.33, "unenhanced_sommerfeld_coefficient_mJ_per_K2_per_mol_of_atoms": 0.77, "density_g_per_cm3": 9.51, "volume_Å3_per_atom": 12.9, "magnetic_order": "none", "dimensions_of_bonding": 3, "is_polar": false, "nearest_neighbours_Å": {"Ni–Cu": 2.59, "Ni–In": 2.59}, "neighbours": {"Ni": "4 Cu at 2.59 Å, 4 In at 2.59 Å and 4 Ni at 2.74 Å [cuboctahedron]", "Cu": "8 Ni at 2.59 Å and 4 In at 2.74 Å [cuboctahedron]", "In": "8 Ni at 2.59 Å and 4 Cu at 2.74 Å [cuboctahedron]"}, "shortest_distances_of_other_pairs_Å": {"Cu–Cu": 3.87, "In–In": 3.87}, "lowest_mixture_of_other_formulas": [{"formula": "NiIn", "space_group": "P6/mmm", "share_of_atoms": 0.5, "formation_energy_eV_per_atom": -0.222, "structure_is_from": "the Materials Project"}, {"formula": "Cu", "share_of_atoms": 0.25}, {"formula": "Ni", "share_of_atoms": 0.25}], "energy_above_that_mixture_meV_per_atom": 46}, "structure": {"cell": {"a": 3.874, "c": 6.878}, "sites": [["Ni", "4d", 0, 0.5, 0.25], ["Cu", "2a", 0, 0, 0], ["In", "2b", 0, 0, 0.5]], "relaxed_in": "r²SCAN", "before_relaxation": {"source": "a calculated one from the Alexandria database", "space_group": "I4/mmm", "cell": {"a": 3.917, "c": 6.992}, "sites": [["Ni", "4d", 0, 0.5, 0.25], ["Cu", "2a", 0, 0, 0], ["In", "2b", 0, 0, 0.5]]}}, "notes_on_the_results": {"notes": ["Learned potentials relaxed some other structures of this formula and put them higher, and DFT didn't calculate them, so one may still be lower. The nearest are in space groups P4/mmm and Fm-3m, and are estimated to lie about 10 and 20 meV per atom higher.", "The relaxed crystal is itself among the listed phases, one from Alexandria.", "No lower state came from starting with parallel spins."]}, "run_times": {"relaxation_and_ground_state": ["The learned potential PET-OMat, first guess at the structure, which DFT may not use (4 atoms): 11 s on 4 vCPUs (AMD EPYC).", "r²SCAN single point, 4 runs (4 atoms): from 6 s (600 k-points, light settings) to 9 s (600 k-points, spin-polarised, light settings) on 4 vCPUs (AMD EPYC), summing to 30 s.", "r²SCAN relaxation (4 atoms, 800 k-points, 5 steps): 10 s on 4 vCPUs (AMD EPYC).", "r²SCAN relaxation (4 atoms, 4,500 k-points, 6 steps): 11 s on 16 vCPUs (AMD EPYC).", "r²SCAN single point with band energies (4 atoms, 800 k-points, bands at 336 k-points): 12 s on 4 vCPUs (AMD EPYC).", "Together these used 7.1 vCPU-minutes."]}}